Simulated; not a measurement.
{"formula": "CrFeCoGa", "space_group": "F-43m", "property": "surface energy and work function", "of": {"face": "(1 0 0)", "terminations": ["CrGa, with FeCo at 1.44 Å beneath it as cut", "FeCo, with CrGa at 1.44 Å beneath it as cut"]}, "method": {"name": "r²SCAN on a slab", "program": "dft", "known_error": "In our r²SCAN tests on four faces of Fe and Ni, work functions were 0.25 to 1.0 eV too low, and Fe's mean surface energy matched measurement; other magnets' are untested."}, "notes": ["The slab was started in the crystal's magnetic order, and no other was tried at the face.", "The surface stress is rough: in our test on one face of a metal, it went from 0.8 to 1.9 N/m with the mesh and the thickness.", "The moments are sizes, for each element's outermost atoms, however deep those lie. Each is within a sphere whose radius is about 0.4 of its atom's shortest bond, so a change in that bond at the face changes the value by that alone.", "The cut breaks 12.0 Co–Ga (2.50 Å), 12.0 Cr–Co (2.50 Å), 12.0 Cr–Fe (2.50 Å), 12.0 Cr–Ga (2.89 Å), 12.0 Fe–Co (2.89 Å) and 12.0 Fe–Ga (2.50 Å) bonds per nm², for the two new faces together.", "The slab's two sides differ, so its energy and stress are their means, and any pair of numbers is in the order of the terminations.", "The slab is bare and stoichiometric. A learned potential (PET-OMat) chose its cut and starting positions, from which r²SCAN relaxed it, with its middle held. A reconstruction may have been missed, and no other thickness was tried.", "The remaining notes are on the crystal's structure and ground state.", "r²SCAN puts the magnetic metals Cr, Fe and Co too low in energy beside many of their compounds, so one that has been made can seem unstable, most of all where that element is among its competing phases.", "r²SCAN can give a metal moments that are too large, or that the real one lacks, and can choose the wrong order."], "structure": {"cell": {"a": 5.773}, "sites": [["Cr", "4a", 0, 0, 0], ["Fe", "4c", 0.25, 0.25, 0.25], ["Co", "4d", 0.75, 0.75, 0.75], ["Ga", "4b", 0.5, 0.5, 0.5]], "relaxed_in": "r²SCAN", "starting_structure": "a calculated one from the Materials Cloud three-dimensional crystals database, as copied in the data set Massive Atomic Diversity", "slab": {"atoms": 16, "thickness_A": 11.5, "surface_cell": {"a": 4.08, "b": 4.08, "gamma": 90.0}}}, "values": {"mean_surface_energy_J_per_m2": 2.32, "work_function_eV": [3.98, 3.97], "mean_tensile_surface_stress_averaged_over_directions_N_per_m": 2.0, "outer_atoms_move_out_from_slab_middle_A": [{"Cr": 0.12, "Ga": -0.02}, {"Fe": 0.03, "Co": 0.01}], "moment_within_spheres_of_topmost_atoms_μB": [{"Cr": 3.41, "Fe": 2.41, "Co": 1.47}, {"Cr": 2.17, "Fe": 3.06, "Co": 1.82}], "their_moment_within_spheres_in_the_crystal_μB": [{"Cr": 2.43, "Fe": 1.97, "Co": 1.45}, {"Cr": 2.43, "Fe": 1.97, "Co": 1.45}]}, "ground_state": {"method": "r²SCAN", "program": "dft", "energy_above_hull_meV_per_atom": 184, "magnetic_order": "ferrimagnetic"}, "notes_on_the_results": {"notes": ["Another cut of this face gives 2.45 J/m², as the mean of its two sides."]}, "run_times": {"this_property": ["The learned potential PET-OMat, first guess at the structure, which DFT may not use (4 atoms): 7 s on 4 vCPUs (AMD EPYC).", "The learned potential PET-OMat, screening and relaxations of candidate slabs, 3 runs (at most 96 atoms): from 24 s (1 face) to 86 s (7 faces) on 16 vCPUs, summing to 2.3 min.", "r²SCAN relaxation in a fixed cell, 5 runs (spin-polarised, cell with vacuum): from 38 s (16 atoms, 81 k-points, 5 steps) to 3.7 min (32 atoms, 54 k-points, 7 steps) on 16 vCPUs (AMD EPYC), summing to 10 min.", "r²SCAN single point, 7 runs (spin-polarised): from 29 s (16 atoms, 196 k-points, cell with vacuum) to 3.9 min (32 atoms, 112 k-points, cell with vacuum) on 16 vCPUs (AMD EPYC), summing to 14 min.", "r²SCAN single point, 3 runs (4 atoms, spin-polarised): from 1.7 min (3,920 k-points) to 3.4 min (4,480 k-points) on 4 vCPUs (AMD EPYC), summing to 7.0 min.", "Together these used 7.7 vCPU-hours.", "These runs were for 5 cuts of its faces together."]}}